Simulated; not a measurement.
{"formula": "Ca2ScZrO6", "space_group": "P2_1/c", "property": "band gap", "method": {"name": "HSE06, without phonons or spin–orbit coupling", "program": "dft"}, "notes": ["HSE06 exaggerates a metal's splitting of the spins, and can make a half-metal of one that really has no such gap, or no moments.", "The calculation keeps the crystal's symmetry, so it could miss a gap that needs orbitals or charges to order, or atoms to pair.", "The remaining notes are on the crystal's structure and ground state.", "Without a U, r²SCAN can turn an insulating oxide or halide with moments into a metal.", "r²SCAN can give a metal moments that are too large, or that the real one lacks, and can choose the wrong order."], "caution": "Some of these results are doubtful; see the notes after them.", "values": {"band_gap_eV": 0.0, "gap_of_one_spin_eV": 6.41}, "structure": {"cell": {"a": 5.597, "b": 5.799, "c": 9.618, "beta": 125.04}, "sites": [["Ca", "4e", 0.2298, 0.0556, 0.7481], ["Sc", "2a", 0, 0, 0], ["Zr", "2d", 0.5, 0, 0.5], ["O", "4e", 0.1438, 0.2058, 0.4397], ["O", "4e", 0.2334, 0.7083, 0.4364], ["O", "4e", 0.3666, 0.0455, 0.2501]], "relaxed_in": "r²SCAN", "starting_structure": "a calculated one from the Alexandria database"}, "ground_state": {"method": "r²SCAN", "program": "dft", "energy_above_hull_meV_per_atom": 117, "band_gap_eV": 0.0, "magnetic_order": "ferromagnetic"}, "notes_on_the_results": {"notes": ["It is a half-metal in HSE06: the majority spin has a gap of 6.41 eV, with the Fermi level about 0.6 eV above the gap's lower edge.", "In r²SCAN it is a half-metal too."], "on_the_method": {"known_error": "In our tests HSE06 and r²SCAN disagreed on which magnets are half-metals, as on Co₂MnSi and Co₂FeSi, and we have no test of one spin's gap against measurement."}}, "run_times": {"this_property": ["HSE06 single point with band energies (20 atoms, 60 k-points, bands at 12 k-points, spin-polarised): 20 min on 16 vCPUs (AMD EPYC)."]}}